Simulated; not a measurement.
{"formula": "AgCuS", "space_group": "Pnma", "property": "point defect", "of": {"defect": "F on S's site"}, "method": {"name": "r²SCAN supercell at one k-point, searched from several starting structures in PBEsol, corrected for its size, and set against HSE06's band edges", "program": "VASP 6.6.1, with our DFT code for the band edges and the permittivity, and pydefect 0.10.1 for the correction"}, "notes": ["Aligned by the mean electrostatic potential, HSE06's valence-band top lies 0.68 eV below r²SCAN's, and its conduction-band bottom 0.12 eV below r²SCAN's, whose gap is 0.66 eV with the supercell's settings. Unless it is said below, a deep level stays put while those edges move, so its depth changes by that edge's shift.", "F₂ is taken as no richer than at 1000 K and 1 bar, and all else is at 0 K.", "Only the nearest neighbours are listed, so longer bonds may be left out.", "The remaining notes are on the crystal's structure and ground state.", "A measured crystal that otherwise matches it is reported with a distortion to a lower symmetry, which the calculated one lacks.", "r²SCAN puts Cu's and Ag's filled d levels too high, so such a compound's gap is typically 0.6 to 1.1 eV too narrow, and can close."], "values": {"host_band_gap_eV": 1.22, "stable_charges": [1, -1], "transition_levels": [{"charges": "+1/-1", "above_valence_band_eV": 0.65, "below_conduction_band_eV": 0.58}], "formation_energy_with_fermi_level_at_valence_band_top_eV": {"+1": 1.01, "-1": 2.31}, "formation_energy_with_fermi_level_in_mid_gap_eV": 1.62, "growth_for_these_energies": {"favours_the_defect": "most", "chemical_potentials_from_elements_at_0_K_eV": {"F": -2.67, "S": -0.42}, "in_equilibrium_with": ["the phases into which the crystal would decompose, in its place", "solid Cu₃S₂ (structure by analogy)", "solid CuS from our own calculations", "solid CuF₂ from the Materials Project"]}}, "structure": {"cell": {"a": 8.156, "b": 3.98, "c": 6.577}, "sites": [["Ag", "4c", 0.0127, 0.25, 0.1787], ["Cu", "4c", 0.24, 0.25, 0.8015], ["S", "4c", 0.2268, 0.25, 0.4519]], "relaxed_in": "r²SCAN", "starting_structure": "a measured one from the Crystallography Open Database"}, "ground_state": {"method": "r²SCAN", "program": "our DFT code", "energy_above_hull_meV_per_atom": 17, "magnetic_order": "none"}, "notes_on_the_results": {"notes": ["Charges from +1 to −1 were calculated, in a supercell of 48 atoms whose images lie 10.3 Å apart. There, at one mean-value k-point, away from Γ, VASP relaxed 13 defect structures with PBEsol, and then, with r²SCAN, the best at each charge that the defect held. A relaxation stops, often at its first step in the second functional, once it is predicted to gain under 4 meV more in the first or 8 meV in the second, and that gain is counted. One that runs out of steps may have up to 50 meV left. The size correction (after Kumagai and Oba) uses a static permittivity of 12 to 22 by axis. Of two sites it is on the one that is lowest at a charge of +1, by 0.01 eV in PBEsol. Its other charges were started only there, and on another site its levels may differ.", "The level (+1/−1) takes more than one electron at once (negative U), and there the charge 0 lies 0.48 eV higher by a hydrogen-like estimate.", "At a charge of +1, it has 2 Cu at 2.05 to 2.26 Å and 2 Ag at 2.33 to 2.38 Å, where S had 3 Cu at 2.24 to 2.30 Å and 2 Ag at 2.50 Å (of which 1 Cu is now 3.26 Å away), and lies 0.6 Å off the site. At a charge of −1, it has 2 Cu at 2.10 to 2.13 Å and 1 Ag at 2.36 Å, where S had 3 Cu at 2.24 to 2.30 Å and 2 Ag at 2.50 Å (of which 1 Ag is now 3.41 Å away and 1 Cu is now 3.46 Å away), and lies 1.3 Å off the site, and 2 Ag atoms have moved 0.7 to 0.8 Å off their sites.", "These energies put the crystal 17 meV per atom above its competing phases of other formulas, which is within the functional's error, so it is taken as level with them, which narrows the chemical potentials' range or fixes them.", "The remaining notes are on the crystal's structure and ground state.", "The crystal's relaxation began in space group Pmc2_1 with 12 atoms in the primitive cell, and ended within 0.03 Å of the higher symmetry of space group Pnma."], "on_the_method": {"known_error": "Twenty donors' levels were 0.15 eV from measured ones on average, but the seven deeper than 0.1 eV were 0.4 off and the worst 1.4; formation energies were 0.5 eV off for Schottky and Frenkel pairs, nearly all in halides, and a like calculation of neutral oxygen vacancies was 0.8 eV off."}}, "run_times": {"this_property": ["Our DFT code, r²SCAN single point, 2 runs (12 atoms): 11 s (54 k-points) and 27 s (200 k-points) on 4 vCPUs (AMD EPYC).", "Our DFT code, HSE06 single point with band energies (12 atoms, 72 k-points, bands at 2 k-points): 1.9 min on 16 vCPUs (AMD EPYC).", "Our DFT code, r²SCAN single point with band energies (12 atoms, 108 k-points, bands at 4 k-points): 17 s on 4 vCPUs (AMD EPYC).", "Our DFT code, r²SCAN DFPT Γ-point phonons, permittivity and Born charges with their ground state (12 atoms, 200 k-points, further k-points of its own for the field's response): 2.9 min on 16 vCPUs (AMD EPYC).", "pydefect, finite-size charge corrections, 12 runs: 2 to 3 s each on 4 vCPUs, summing to 26 s.", "Its runs, timed or not, include those on the perfect crystal, and any on an element, but not those behind its hull of competing phases."]}}